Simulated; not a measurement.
{"formula": "C7H8CuN4S2", "space_group": "P-1", "property": "orbital make-up of the electronic states", "method": {"name": "r²SCAN+rVV10, with Löwdin's projections of the states", "program": "our DFT code", "known_error": "In our tests on 61 crystals, our DFT code and VASP agreed within 0.05 eV on a centre and 1 point on a share nine times in ten, but another choice of orbitals often changes a share by 10 to 60% of itself, and typically moves a centre by 0.1 eV, or by 0.3 for an early metal's d and 0.7 for a metal's p."}, "notes": ["Our DFT code projects the states on free atoms' orbitals, made orthogonal by Löwdin's method, and our own script averages over energy, so counts and shares are approximate.", "A shell's centre is the mean energy of the middle 80% of its filled states, over all its element's atoms, and its marks are the means around their 10% and 90% points. Its count includes its share of the bonds, so a formally empty shell has one too.", "What a shell has below the lowest energy that is counted, as in the 2s bands of N, O and F, is left out, so its count can be short.", "Energies are from the valence-band top, and states are counted down to −12 eV. A shell may have gaps between its marks, so its centre is a mean and needn't be a level. Weight in a distant band can pull a mark far out, and the centre too.", "The shares of the highest filled and the lowest empty state are means over any states that are degenerate with them. Those within 0.3 eV can differ, since a flatter band nearby can outweigh that state.", "The rest of the states lies in shells that aren't named, such as most elements' outer s, or in no orbital, as between the atoms. Most metals' empty p shells aren't projected on, so their neighbours' counts and shares take in part of that weight.", "The remaining notes are on the crystal's structure and ground state.", "Without a U, the gap in r²SCAN+rVV10 of a compound with moments on an open d shell can be several times too narrow.", "r²SCAN+rVV10 can choose the wrong magnetic order, or give one to a crystal that really has none."], "structure": {"cell": {"a": 7.221, "b": 8.309, "c": 8.805, "alpha": 110.48, "beta": 91.15, "gamma": 106.84}, "sites": [["Cu", "2i", 0.0438, 0.3368, 0.0658], ["C", "2i", 0.1044, 0.2589, 0.714], ["C", "2i", 0.1897, 0.7807, 0.6854], ["C", "2i", 0.2096, 0.0091, 0.1185], ["C", "2i", 0.2527, -0.0179, 0.9543], ["C", "2i", 0.3289, 0.9024, 0.638], ["C", "2i", 0.392, 0.1119, 0.9154], ["C", "2i", 0.4311, 0.0708, 0.7552], ["N", "2i", 0.0329, 0.8886, 0.2869], ["N", "2i", 0.0826, 0.8738, 0.138], ["N", "2i", 0.1516, 0.819, 0.8388], ["N", "2i", 0.1684, 0.2529, 0.5718], ["H", "2i", 0.1191, 0.1342, 0.4718], ["H", "2i", 0.1061, 0.6483, 0.5973], ["H", "2i", 0.271, 0.36, 0.5628], ["H", "2i", 0.2786, 0.1373, 0.219], ["H", "2i", 0.3525, 0.862, 0.511], ["H", "2i", 0.4268, 0.5227, 0.2162], ["H", "2i", 0.469, 0.2413, 0.0109], ["H", "2i", 0.4593, 0.8295, 0.2763], ["S", "2i", 0.2074, 0.453, 0.8892], ["S", "2i", 0.2673, 0.4912, 0.2919]], "relaxed_in": "r²SCAN+rVV10", "starting_structure": "a measured one from the Crystallography Open Database"}, "values": {"filled_shells": {"Cu 3d": {"electrons_per_atom": 9.4, "centre_eV": -2.66, "lower_mark_eV": -4.4, "upper_mark_eV": -1.2}, "C 2p": {"electrons_per_atom": 2.5, "centre_eV": -5.81, "lower_mark_eV": -9.4, "upper_mark_eV": -2.3}, "N 2p": {"electrons_per_atom": 3.5, "centre_eV": -5.67, "lower_mark_eV": -9.9, "upper_mark_eV": -1.4}, "H 1s": {"electrons_per_atom": 0.6, "centre_eV": -6.83, "lower_mark_eV": -9.9, "upper_mark_eV": -4.1}, "S 3p": {"electrons_per_atom": 4.6, "centre_eV": -2.44, "lower_mark_eV": -5.6, "upper_mark_eV": -0.4}}, "shares_within_0.3_eV_of_the_valence_band_top_percent": {"S 3p": 48, "Cu 3d": 23, "N 2p": 16, "C 2p": 4, "H 1s": 2, "the rest": 7}, "shares_within_0.3_eV_of_the_conduction_band_bottom_percent": {"Cu 3d": 40, "S 3p": 29, "N 2p": 15, "C 2p": 7, "H 1s": 2, "the rest": 8}, "shares_of_the_highest_filled_state_percent": {"S 3p": 50, "Cu 3d": 23, "N 2p": 15, "C 2p": 4, "H 1s": 1, "the rest": 7}, "shares_of_the_lowest_empty_state_percent": {"Cu 3d": 38, "S 3p": 25, "N 2p": 17, "C 2p": 10, "H 1s": 2, "the rest": 9}}, "ground_state": {"method": "r²SCAN+rVV10", "program": "our DFT code", "energy_above_hull_meV_per_atom": 217, "magnetic_order": "antiferromagnetic"}, "run_times": {"this_property": ["Our DFT code, r²SCAN+rVV10 single point with density of states (88 atoms, 3×3×3 k-mesh, 245-point k-mesh for the density of states, spin-polarised): 12 min on 16 vCPUs (AMD EPYC)."]}}